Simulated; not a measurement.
{"formula": "WSe2", "space_group": "R3m", "property": "one free layer's structure and bands, and the energy to peel it off the crystal", "method": {"name": "r²SCAN+rVV10, with HSE06 for the gap that is marked so", "program": "dft", "known_error": "In our tests its exfoliation energies lay within the wide scatter of measurements for three crystals and 35% under the one measurement for a fourth, the gaps of 11 monolayers were on average a fifth narrower than tunnelling spectra give on a substrate (which itself narrows them), and the ionisation energies of three dichalcogenides were within 0.15 eV of the usual values on a substrate, so that with the narrow gaps their affinities came out 0.4 to 0.6 eV too large, while wide-gap BN's ionisation energy was 1.5 eV too small. Those tests were all without HSE06."}, "notes": ["The layer's other figures leave out spin–orbit coupling.", "The shortest contact between the crystal's layers is Se–Se.", "The layer was relaxed with about 14 Å of vacuum between its images, keeping its symmetry, and wasn't tested for distortions or unstable vibrations. Its cell is converged to about 0.3% by its stress, with any steps made between relaxations in fixed cells.", "The space group and the ground state are the bulk crystal's, as are the sizes of the errors in the later notes, though their warnings about the method hold for the layer too.", "The remaining notes are on the crystal's structure and ground state.", "The gap in r²SCAN+rVV10 is typically 20 to 30% too narrow, by our tests.", "With spin–orbit coupling a gap in r²SCAN+rVV10 is usually too narrow, so it needn't be nearer the real one than the gap without."], "caution": "Some of these results are doubtful; see the notes after them.", "structure": {"free_layer": {"layer_group_in_its_standard_setting": "p-6m2", "cell": {"a": 3.302, "b": 3.302, "gamma": 120.0}, "columns": ["element", "x", "y", "height_Å"], "atoms": [["W", 0.6667, 0.3333, 0.0], ["Se", 0.0, 0.0, -1.663], ["Se", 0.0, 0.0, 1.663]], "relaxed_in": "r²SCAN+rVV10"}, "bulk_crystal": {"cell": {"a": 3.302, "c": 19.741}, "sites": [["W", "3a", 0, 0, 0], ["Se", "3a", 0, 0, 0.2491], ["Se", "3a", 0, 0, 0.4177]], "relaxed_in": "r²SCAN+rVV10", "starting_structure": "a calculated one from the Alexandria database"}}, "values": {"exfoliation_energy_meV_per_Å2": 22.5, "exfoliation_energy_meV_per_atom": 71, "layer_band_gap_eV": 1.69, "layer_gap_is_direct": true, "layer_valence_top_at": "K", "layer_conduction_bottom_at": "K", "layer_band_gap_hse06_eV": 2.02, "layer_band_gap_with_spin_orbit_eV": 1.4, "layer_ionisation_energy_eV": 5.35, "layer_electron_affinity_eV": 3.66, "layer_magnetic_order": "none", "layer_thickness_between_outermost_nuclei_Å": 3.33, "layer_strain_when_freed_percent": 0.0, "layer_spacing_in_the_crystal_Å": 6.58, "shortest_contact_between_layers_Å": 3.77}, "ground_state": {"method": "r²SCAN+rVV10", "program": "dft", "energy_above_hull_meV_per_atom": 0, "magnetic_order": "none"}, "notes_on_the_results": {"notes": ["Where the edges lie is less sure than the gap, since other valleys may come close.", "In HSE06, by the DFT code, at the same positions and without spin–orbit coupling, the layer's gap is 2.02 eV, direct or nearly so. The crystal's gap in HSE06 is 1.54 eV.", "In the DFT code's r²SCAN+rVV10, the layer's gap is 1.40 eV with spin–orbit coupling and 1.69 eV without."]}, "run_times": {"this_property": ["r²SCAN+rVV10 single point, 5 runs (3 atoms): from 6 s to 8 s (both of those: 49 k-points, cell with vacuum) on 4 vCPUs, summing to 36 s.", "r²SCAN+rVV10 relaxation in a fixed cell, 2 runs (3 atoms, 49 k-points, cell with vacuum): 7 s (3 steps) and 7 s (4 steps) on 4 vCPUs (AMD EPYC).", "r²SCAN+rVV10 single point with band energies, 4 runs (3 atoms, 49 k-points, cell with vacuum): from 7 s (bands at 21 k-points) to 18 s (bands at 64 k-points) on 4 vCPUs, summing to 49 s.", "HSE06 single point with band energies, 2 runs (3 atoms): 15 s (98 k-points, bands at 3 k-points, cell with vacuum) and 16 s (256 k-points, bands at 4 k-points) on 16 vCPUs (AMD EPYC).", "r²SCAN+rVV10+SOC single point with band energies (3 atoms, 72 k-points, bands at 10 k-points, cell with vacuum): 12 s on 4 vCPUs (AMD EPYC).", "r²SCAN+rVV10+SOC single point with band energies (3 atoms, 72 k-points, with a search for the band edges over many further k-points, cell with vacuum): 7 s on 16 vCPUs (AMD EPYC).", "Together these used 18 vCPU-minutes."]}}